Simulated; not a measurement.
{"formula": "HgCdTe2", "space_group": "Pmn2_1", "property": "point defect", "of": {"defect": "Li on Hg's site"}, "method": {"name": "DD-RSH-CAM supercell at one k-point, with the atoms held where r²SCAN+rVV10 left them after a search in PBEsol, and corrected for its size", "program": "VASP 6.6.1, with our DFT code for the band gap and the permittivities, and pydefect 0.10.1 for the correction", "known_error": "Four deep acceptors' levels were 0.4 to 1.2 eV deeper than measured."}, "notes": ["Those differ slightly, which adds to the error of any difference between the runs, and can by itself fail a check.", "Only the nearest neighbours are listed, so longer bonds may be left out.", "A shallow level's depth isn't the hybrid's own, since the model takes its mass and permittivity from the study in r²SCAN.", "The remaining notes are on the crystal's structure and ground state.", "The ground state's two gaps alone don't show whether spin–orbit coupling has inverted the bands.", "With spin–orbit coupling a gap in r²SCAN+rVV10 is usually too narrow, unless the bands are inverted, so it needn't be nearer the real one than the gap without."], "caution": "Some of these results are doubtful; see the notes after them.", "values": {"host_band_gap_eV": 1.0, "stable_charges": [0, -1], "transition_levels": [{"charges": "0/-1", "above_valence_band_eV": 0.04, "below_conduction_band_eV": 0.96, "kind": "shallow acceptor"}]}, "structure": {"cell": {"a": 4.604, "b": 7.965, "c": 7.568}, "sites": [["Hg", "2a", 0, 0.0829, 0], ["Cd", "2a", 0, 0.4177, 0.4997], ["Te", "2a", 0, 0.0841, 0.3739], ["Te", "2a", 0, 0.4173, 0.8729]], "relaxed_in": "r²SCAN+rVV10", "starting_structure": "a calculated one from the Alexandria database"}, "ground_state": {"method": "r²SCAN+rVV10", "program": "our DFT code", "energy_above_hull_meV_per_atom": 9, "magnetic_order": "none"}, "notes_on_the_results": {"notes": ["Charges from +1 to −1 were calculated, in a supercell of 48 atoms whose images lie 11.0 Å apart. There, at one mean-value k-point, away from Γ, VASP relaxed ten defect structures with PBEsol, and then, with r²SCAN+rVV10, the best at each charge that the defect held. A relaxation stops, often at its first step in the second functional, once it is predicted to gain under 4 meV more in the first or 8 meV in the second, and that gain is counted. One that runs out of steps may have up to 50 meV left. The size correction (after Kumagai and Oba) uses a static permittivity of 13.5 to 14.5 by axis, from our DFT code's perturbation theory with r²SCAN. That functional gives this crystal a direct gap of only 0.34 eV, so the permittivity is a rough one, from a coarse k-mesh that avoids the points of high symmetry.", "VASP then ran DD-RSH-CAM on three of the defect's structures and on the perfect cell, with the atoms held. Those are the states that were stable in r²SCAN or might become so, and the hybrid hasn't tested any other charge. The valence-band top is the perfect cell's highest level, moved by r²SCAN's step from its k-point to the true top, and the gap of 1.0 eV is DD-RSH-CAM's by our DFT code. These values leave out spin–orbit coupling, which narrows the ground state's gap by 0.23 eV. DD-RSH-CAM's share of exact exchange falls from 100% at short range to 10% at long range, which is the inverse of the crystal's electronic permittivity, and is half way between at 0.4 Å.", "As the Fermi level rises through the gap, the defect's charge goes from 0 to −1. (0/−1) is shallow: no deeper state of its hole was found, and a hydrogen-like model with a calculated band mass of 0.55 free-electron masses binds it by roughly 0.038 eV. No positive state was found to be stable in the gap (though the crossing (+1/−1) lies only 0.01 eV inside the valence band).", "Counting from the valence-band top, the study from r²SCAN+rVV10's energies, in HSE06's gap of 0.7 eV, has (0/−1) shallow, about 0.038 eV from the valence-band top by a hydrogen-like model.", "At a charge of −1, it has 4 Te at 2.72 to 2.75 Å, where Hg had 4 Te at 2.83 Å.", "In DD-RSH-CAM some of the charge is in a band at a charge of 0, so that state is left out.", "These further numbers aren't settled. A state at a charge of 0 isn't counted, since some of the charge is in a band. If it is counted, then by DD-RSH-CAM's own states, at +1, 0 and −1, (0/−1) lies 0.07 eV above the valence-band top. The energy of so spread a hole depends on the cell. At its one k-point, the perfect crystal's highest filled level lies 0.20 eV below the valence-band top, and the hole gains up to 0.16 eV by exchange with itself.", "Another form of this crystal is 5 meV per atom lower, so this one may be unstable to a distortion that this supercell can't hold.", "The remaining notes are on the crystal's structure and ground state.", "In r²SCAN+rVV10, a gap as narrow as this crystal's is often half the real one, or less."]}, "run_times": {"this_property": ["Our DFT code, r²SCAN DFPT permittivity and Born charges with their ground state (8 atoms, 144 k-points, further k-points of its own for the field's response): 83 s on 16 vCPUs (AMD EPYC).", "Our DFT code, RPA@r²SCAN dielectric matrix at one q-point with its ground state (8 atoms, 2 k-points, 1,158 empty bands, 150 eV screening cutoff): 25 s on 16 vCPUs (AMD EPYC).", "Our DFT code, DD-RSH-CAM single point (8 atoms, 54 k-points): 1.9 min on 16 vCPUs (AMD EPYC).", "Our DFT code, r²SCAN single point, 2 runs (8 atoms): 10 s (45 k-points) and 20 s (144 k-points) on 4 vCPUs.", "Our DFT code, r²SCAN single point with band energies (8 atoms, 90 k-points, bands at 111 k-points): 14 s on 16 vCPUs (AMD EPYC).", "Our DFT code, r²SCAN single point with band energies, 2 runs (8 atoms, 90 k-points, bands at 4 k-points): 15 to 18 s each on 4 vCPUs (AMD EPYC).", "Our DFT code, HSE06 single point (8 atoms, 54 k-points): 1.8 min on 16 vCPUs (AMD EPYC).", "Our DFT code, r²SCAN single point with band energies (8 atoms, 72 k-points, bands at 4 k-points): 15 s on 4 vCPUs (AMD EPYC).", "Our DFT code, r²SCAN DFPT permittivity and Born charges with their ground state (8 atoms, 45 k-points): 3.0 min on 16 vCPUs (AMD EPYC).", "Our DFT code, r²SCAN DFPT Γ-point phonons with their ground state (8 atoms, 45 k-points): 15 min on 16 vCPUs (AMD EPYC).", "pydefect, finite-size charge corrections, 11 runs: 2 to 3 s each on 4 vCPUs, summing to 26 s.", "Its runs, timed or not, include those on the perfect crystal, and the semilocal search for the defect's structures."]}}